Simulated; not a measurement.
{"formula": "C9H10BrNO", "space_group": "Cc", "property": "orbital make-up of the electronic states", "method": {"name": "r²SCAN+rVV10, with Löwdin's projections of the states", "program": "our DFT code", "known_error": "In our tests on 61 crystals, our DFT code and VASP agreed within 0.05 eV on a centre and 1 point on a share nine times in ten, but another choice of orbitals often changes a share by 10 to 60% of itself, and typically moves a centre by 0.1 eV, or by 0.3 for an early metal's d and 0.7 for a metal's p."}, "notes": ["Our DFT code projects the states on free atoms' orbitals, made orthogonal by Löwdin's method, and our own script averages over energy, so counts and shares are approximate.", "A shell's centre is the mean energy of the middle 80% of its filled states, over all its element's atoms, and its marks are the means around their 10% and 90% points. Its count includes its share of the bonds, so a formally empty shell has one too.", "What a shell has below the lowest energy that is counted, as in the 2s bands of N, O and F, is left out, so its count can be short.", "Energies are from the valence-band top, and states are counted down to −12 eV. A shell may have gaps between its marks, so its centre is a mean and needn't be a level. Weight in a distant band can pull a mark far out, and the centre too.", "The shares of the highest filled and the lowest empty state are means over any states that are degenerate with them. Those within 0.3 eV can differ, since a flatter band nearby can outweigh that state.", "The rest of the states lies in shells that aren't named, such as most elements' outer s, or in no orbital, as between the atoms.", "These states are calculated without spin–orbit coupling, which would split Br 4p.", "The remaining notes are on the crystal's structure and ground state.", "In a crystal of molecules, the gap in r²SCAN+rVV10 was typically 35 to 45% narrower than by G₀W₀ in our tests."], "structure": {"cell": {"a": 22.227, "b": 5.827, "c": 7.222, "beta": 107.22}, "sites": [["C", "4a", 0, 0.036, 0], ["C", "4a", 0.022, 0.4537, 0.8454], ["C", "4a", 0.06, 0.0843, 0.9886], ["C", "4a", 0.0701, 0.2933, 0.9108], ["C", "4a", 0.27, 0.1619, 0.5915], ["C", "4a", 0.2836, 0.314, 0.4371], ["C", "4a", 0.3892, 0.3684, 0.4557], ["C", "4a", 0.4507, 0.3068, 0.4355], ["C", "4a", 0.4624, 0.0971, 0.3573], ["H", "4a", 0.0313, 0.3849, 0.2845], ["H", "4a", 0.098, 0.0386, 0.5382], ["H", "4a", 0.2229, 0.2056, 0.6012], ["H", "4a", 0.2447, 0.2959, 0.3028], ["H", "4a", 0.2693, -0.0183, 0.5471], ["H", "4a", 0.2867, 0.4941, 0.4831], ["H", "4a", 0.3301, 0.043, 0.8249], ["H", "4a", 0.3863, 0.4639, 0.021], ["H", "4a", 0.4245, 0.0264, 0.8058], ["H", "4a", 0.4911, 0.3734, 0.0601], ["O", "4a", 0.3161, 0.1974, 0.7713], ["N", "4a", 0.3411, 0.2393, 0.4004], ["Br", "4a", 0.1508, 0.3596, 0.8853]], "relaxed_in": "r²SCAN+rVV10", "starting_structure": "a measured one from the Crystallography Open Database"}, "values": {"filled_shells": {"C 2p": {"electrons_per_atom": 2.8, "centre_eV": -4.73, "lower_mark_eV": -9.1, "upper_mark_eV": -1.1}, "H 1s": {"electrons_per_atom": 0.7, "centre_eV": -5.32, "lower_mark_eV": -9.6, "upper_mark_eV": -1.5}, "O 2p": {"electrons_per_atom": 4.8, "centre_eV": -2.73, "lower_mark_eV": -7.4, "upper_mark_eV": -0.1}, "N 2p": {"electrons_per_atom": 3.5, "centre_eV": -3.11, "lower_mark_eV": -8.1, "upper_mark_eV": -0.3}, "Br 4p": {"electrons_per_atom": 5.0, "centre_eV": -2.3, "lower_mark_eV": -5.4, "upper_mark_eV": -0.9}}, "shares_within_0.3_eV_of_the_valence_band_top_percent": {"O 2p": 46, "C 2p": 26, "N 2p": 10, "H 1s": 9, "Br 4p": 6, "the rest": 3}, "shares_within_0.3_eV_of_the_conduction_band_bottom_percent": {"C 2p": 71, "N 2p": 20, "Br 4p": 2, "H 1s": 2, "the rest": 5}, "shares_of_the_highest_filled_state_percent": {"O 2p": 40, "C 2p": 34, "Br 4p": 11, "N 2p": 8, "H 1s": 6, "the rest": 2}, "shares_of_the_lowest_empty_state_percent": {"C 2p": 71, "N 2p": 19, "Br 4p": 2, "H 1s": 2, "the rest": 7}}, "ground_state": {"method": "r²SCAN+rVV10", "program": "our DFT code", "energy_above_hull_meV_per_atom": 261, "magnetic_order": "none"}, "notes_on_the_results": {"notes": ["The remaining notes are on the crystal's structure and ground state.", "Its volume ends 5% smaller than in the measured structure from which it began. The calculation leaves out thermal and zero-point expansion."]}, "run_times": {"this_property": ["Our DFT code, r²SCAN+rVV10 single point with density of states (44 atoms, 100 k-points, 800-point k-mesh for the density of states): 2.5 min on 16 vCPUs (AMD EPYC)."]}}